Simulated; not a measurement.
{"formula": "Pt4SeS3", "space_group": "P-4m2", "property": "Seebeck coefficient against doping and temperature", "of": {"carriers": "holes"}, "method": {"name": "Boltzmann equation at a constant relaxation time, on r²SCAN's bands with spin–orbit coupling", "program": "The DFT code and BoltzTraP2 26.3.1", "known_error": "In our tests on 18 doped crystals with gaps under 1 eV in r²SCAN, it missed 76 measured coefficients by 24 μV/K in the median, and nine in ten by under 100. Our checks add no k-points between the lines that a note describes, so a value can occasionally be off by several times what they show, above all where many bands cross near an edge, as in a supercell."}, "notes": ["Each mass is that of one parabolic band with as many holes and the same conductivity or Seebeck coefficient. Those are of the holes alone, and count the undoped crystal's own among them.", "The values without an axis are for grains of all orientations side by side.", "While one sign of carrier conducts, the coefficient depends on how the relaxation time changes with energy, and not on its length. The second set of values has scattering in proportion to the density of states, which in doped crystals missed measurements by more, nearly always falling short, and sometimes had the wrong sign.", "Doping only moves the Fermi level in the static crystal's bands, which is crude at 10²¹ per cm³. Phonon drag and polarons are left out, and whether the crystal can be so doped or so heated isn't calculated."], "caution": "Some of these results are doubtful; see the notes after them.", "values": {"net_doping_per_cm3": [1e+18, 1e+19, 1e+20, 1e+21], "seebeck_coefficient_microvolt_per_K": {"300 K": [492, 300, 159, 88], "600 K": [425, 474, 297, 154], "900 K": [45, 277, 367, 199]}, "seebeck_coefficient_with_scattering_by_density_of_states_microvolt_per_K": {"300 K": [410, 216, 52, 38], "600 K": [259, 331, 155, 65], "900 K": [-148, 47, 224, 102]}, "seebeck_coefficient_by_axis_microvolt_per_K": {"a": {"300 K": [489, 297, 153, 85], "600 K": [469, 466, 288, 148], "900 K": [110, 318, 360, 193]}, "c": {"300 K": [575, 390, 272, 108], "600 K": [127, 554, 376, 187], "900 K": [-180, 85, 412, 234]}}, "conductivity_over_relaxation_time_1e18_per_ohm_m_s": {"300 K": [0.039, 0.37, 3.1, 26], "600 K": [0.044, 0.29, 2.7, 25], "900 K": [0.39, 0.46, 2.5, 23]}, "conductivity_over_relaxation_time_by_axis_1e18_per_ohm_m_s": {"a": {"300 K": [0.056, 0.54, 4.3, 33], "600 K": [0.057, 0.39, 3.7, 32], "900 K": [0.45, 0.57, 3.3, 29]}, "c": {"300 K": [0.0044, 0.044, 0.51, 10], "600 K": [0.017, 0.079, 0.82, 10], "900 K": [0.26, 0.24, 1.0, 11]}}, "undoped_seebeck_coefficient_microvolt_per_K": {"300 K": 221, "600 K": 62, "900 K": 14}, "undoped_seebeck_coefficient_with_scattering_by_density_of_states_microvolt_per_K": {"300 K": 308, "600 K": -77, "900 K": -168}, "undoped_seebeck_coefficient_by_axis_microvolt_per_K": {"a": {"300 K": 417, "600 K": 158, "900 K": 80}, "c": {"300 K": -783, "600 K": -314, "900 K": -205}}, "undoped_conductivity_over_relaxation_time_1e18_per_ohm_m_s": {"300 K": 6.3e-05, "600 K": 0.033, "900 K": 0.39}, "undoped_conductivity_over_relaxation_time_by_axis_1e18_per_ohm_m_s": {"a": {"300 K": 8e-05, "600 K": 0.039, "900 K": 0.45}, "c": {"300 K": 3.1e-05, "600 K": 0.02, "900 K": 0.27}}, "undoped_carriers_of_each_sign_per_cm3": {"300 K": 990000000000000.0, "600 K": 6e+17, "900 K": 7.3e+18}, "fermi_level_below_the_valence_band_top_eV": {"300 K": [-0.08, -0.02, 0.06, 0.19], "600 K": [-0.23, -0.12, 0.0, 0.17], "900 K": [-0.28, -0.24, -0.08, 0.13]}, "conductivity_mass_in_electron_masses": {"300 K": [0.73, 0.75, 0.92, 1.1], "600 K": [0.98, 0.99, 1.0, 1.1], "900 K": [1.1, 1.1, 1.1, 1.2]}, "seebeck_mass_in_electron_masses": {"300 K": [0.99, 1.0, 1.4, 3.1], "600 K": [2.0, 2.1, 2.3, 3.2], "900 K": [2.7, 2.7, 2.8, 3.2]}, "highest_power_factor_over_relaxation_time_1e10_W_per_m_K2_s": {"300 K": 20, "600 K": 58, "900 K": 92}, "doping_at_that_power_factor_per_cm3": {"300 K": 9e+20, "600 K": 1e+21, "900 K": 1e+21}, "seebeck_coefficient_at_that_power_factor_microvolt_per_K": {"300 K": 91, "600 K": 154, "900 K": 199}, "with_a_coefficient_of_at_least_100_microvolt_per_K": {"highest_power_factor_over_relaxation_time_1e10_W_per_m_K2_s": {"300 K": 20}, "doping_at_that_power_factor_per_cm3": {"300 K": 7e+20}, "seebeck_coefficient_at_that_power_factor_microvolt_per_K": {"300 K": 101}}, "gap_of_these_bands_eV": 0.53}, "structure": {"cell": {"a": 3.536, "c": 12.395}, "sites": [["Pt", "2g", 0, 0.5, 0.1331], ["Pt", "2g", 0, 0.5, 0.6221], ["Se", "1a", 0, 0, 0], ["S", "1d", 0, 0, 0.5], ["S", "2e", 0, 0, 0.2556]], "relaxed_in": "r²SCAN", "starting_structure": "a calculated one from the Materials Project"}, "ground_state": {"method": "r²SCAN", "program": "dft", "energy_above_hull_meV_per_atom": 14, "magnetic_order": "none"}, "notes_on_the_results": {"notes": ["The undoped crystal's own electrons and holes change the coefficient by 10 μV/K or more up to 10¹⁸ per cm³ at 600 K and up to 10¹⁹ at 900 K, and the second set's often at heavier doping and lower temperature too. Those values hang on the gap, and on giving electrons and holes the same relaxation time. r²SCAN usually makes a gap too narrow. HSE06 gives these bands a gap of 1.44 eV.", "The bands have a gap of 0.53 eV, against a gap of 0.62 eV without spin–orbit coupling.", "The sums count the calculated bands' states within 1.2 eV of the band edges, with BoltzTraP2's limit on the Fermi function's argument (fd._FD_XMAX) set to 60. For the second set, our script finds the mean squared velocity at each energy in bins of 0.005 meV, on up to eight randomly shifted k-meshes.", "BoltzTraP2 interpolated the bands from 1,053 k-points that symmetry leaves distinct, and misses further points near the edges by about 1 meV. The crystal's lattice planes lie up to 12.4 Å apart, so each k-point near a band edge was put on a line of 16 across the zone, at right angles to those planes. As a check, the sums were repeated with lines of half as many, and with a Fourier series that is smoother from one line to the next, each time with other random shifts. That changes the given tables of Seebeck coefficients and conductivities by 1% or less, with a coefficient's size taken as at least 86 μV/K and at most 500.", "The undoped values hang on the gap, and the coefficient above all on the assumption that electrons and holes have the same relaxation time. At 600 and 900 K the two sets disagree even in its sign, so the bands alone don't settle it. At 300 K they hold only for a perfect crystal, since a real one's defects can outnumber so few carriers.", "The highest power factor is sought among the dopings of 10¹⁷ to 10²¹ per cm³ that give the coefficient the carriers' own sign, and leave the Fermi level within 0.5 eV of the gap. At 600 and 900 K it is still rising at one of those limits. At 300 K its coefficient is under 100 μV/K in size, so the carriers' own conduction of heat would leave a poor thermoelectric.", "The remaining notes are on the crystal's structure and ground state.", "At its size, the gap in r²SCAN is typically 20 to 40% too narrow, by our tests, and can be under half the real one."]}, "run_times": {"this_property": ["r²SCAN+SOC single point with band energies, 3 runs (8 atoms, 128 k-points): from 8 s (bands at 40 k-points) to 54 s (bands at 113 k-points) on 16 vCPUs, summing to 1.7 min.", "r²SCAN+SOC single point with band energies, 4 runs (8 atoms, 128 k-points, bands at 204 k-points): 3.8 to 9.1 min each on 4 vCPUs (Intel Xeon), summing to 24 min.", "BoltzTraP2, band interpolation and Boltzmann transport, 3 runs (8 atoms, 16 bands): from 31 s to 55 s (both of those: 1,053 irreducible k-points) on 4 vCPUs (Intel Xeon), summing to 2.0 min.", "Together these used 2.2 vCPU-hours."]}}